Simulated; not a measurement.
{"formula": "La2CdO4", "space_group": "C2/m", "property": "spin–orbit splittings at the band edges", "method": {"name": "r²SCAN with spin–orbit coupling", "program": "dft", "known_error": "In our tests on 11 semiconductors with no atom heavier than tellurium, r²SCAN's split-off energies were typically 5% under the measured ones (in Carrier and Wei, arXiv:cond-mat/0403409), while its gaps are usually too narrow, and its spin splittings have had only one test against measurement (Sakano et al., arXiv:1205.3005)."}, "notes": ["The bands, and so the gap, were made self-consistent with spin–orbit coupling, with no atom moved.", "The crystal has an inversion, which with time reversal keeps every level twofold, so no band's spins are split.", "Coordinates of k are in the reciprocal axes of the conventional cell.", "The remaining notes are on the crystal's structure and ground state.", "The gap in r²SCAN is typically 20 to 30% too narrow, by our tests."], "structure": {"cell": {"a": 14.32, "b": 3.829, "c": 10.565, "beta": 121.81}, "sites": [["La", "4i", 0.1134, 0, 0.4552], ["La", "4i", 0.3428, 0, 0.1879], ["Cd", "4i", 0.352, 0, 0.7925], ["O", "4i", 0.0812, 0, 0.6532], ["O", "4i", 0.2548, 0, 0.3664], ["O", "4i", 0.295, 0, 0.9353], ["O", "4i", 0.4568, 0, 0.7125]], "relaxed_in": "r²SCAN", "starting_structure": "a calculated one, made by putting other elements into a structure from the Materials Project or the Crystallography Open Database and relaxing it with the learned potential PET-OMat"}, "values": {"r²SCAN_gap_without_the_coupling_eV": 2.75, "r²SCAN_gap_with_the_coupling_eV": 2.75, "valence_top_at": "near k = (1, 0.44, −0.5)", "conduction_bottom_at": "Γ", "valence_spin_splitting_meV": 0, "valence_spin_splitting_coefficient_α_eV_Å": 0, "conduction_spin_splitting_meV": 0, "conduction_spin_splitting_coefficient_α_eV_Å": 0}, "ground_state": {"method": "r²SCAN", "program": "dft", "energy_above_hull_meV_per_atom": 41, "magnetic_order": "none"}, "notes_on_the_results": {"notes": ["Without the coupling, neither edge is a threefold level that lies clear of the other bands, so no split-off energy is given."]}, "run_times": {"this_property": ["r²SCAN+SOC single point with band energies (14 atoms, 48 k-points, with a search for the band edges over many further k-points): 24 s on 16 vCPUs (Intel Xeon)."]}}